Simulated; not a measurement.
{"formula": "ZnAl0.5Ga1.5O4", "space_group": "Fd-3m", "property": "random alloy", "of": {"alloy": "Zn(Al1-xGax)2O4", "x": 0.75}, "method": {"name": "r²SCAN on a special quasirandom cell of 112 atoms, at 0 K and without the entropy of mixing; the gap is HSE06's without spin–orbit coupling, self-consistent on one k-point, plus what a dense mesh adds in the end members, and with degenerate band edges averaged", "program": "The DFT code, and icet 4.0 for the arrangement"}, "notes": ["The distances are means over each shared site's 6 nearest atoms.", "Our list of phases has no other structure of this formula, so none was compared.", "Coordinates of k are in the reciprocal axes of the conventional cell."], "caution": "Some of these results are doubtful; see the notes after them.", "values": {"band_gap_eV": 4.73, "band_gap_with_spin_orbit_eV": 4.73, "gap_type": null, "bowing_at_this_x_eV": null, "end_members_gaps_in_this_structure_eV": {"ZnAl2O4": 5.99, "ZnGa2O4": 4.4}, "mixing_energy_meV_per_atom": 4.2, "interaction_parameter_eV_per_shared_site": 0.079, "formation_energy_eV_per_atom": -2.229, "density_g_per_cm3": 5.82, "volume_Å3_per_atom": 10.09, "volume_above_vegards_law_percent": 0.0, "mean_nearest_neighbour_distances_Å": {"Al–O": 1.92, "Ga–O": 1.99}}, "structure": {"origin_choice": 2, "cell": {"a": 8.267}, "sites": [["Zn", "8a", 0.125, 0.125, 0.125], [{"Al": 0.25, "Ga": 0.75}, "16d", 0.5, 0.5, 0.5], ["O", "32e", 0.2622, 0.2622, 0.2622]], "relaxed_in": "r²SCAN", "starting_structure": "one between the relaxed ZnAl2O4 and ZnGa2O4, both begun in the structure of ZnAl2O4, which is a measured one from the Crystallography Open Database"}, "ground_state": {"method": "r²SCAN", "program": "dft", "energy_above_hull_meV_per_atom": 4}, "notes_on_the_results": {"notes": ["The valence top has only 41% of its weight near k = (0.56, 0.56, 0), unlike an end member's, so the gap counts as neither direct nor indirect. It may be narrower in a larger cell.", "The bowing has no value, since a band edge is unlike the end members'. Taken as they stand, the gaps would give 0.60 eV.", "That figure is of the gap from near k = (0.56, 0.56, 0) to Γ, which is 6.14 eV in ZnAl2O4 and 4.40 in ZnGa2O4.", "The structure is the supercell's average, in ZnAl2O4's symmetry, and the atoms lie up to 0.08 Å from its sites. A learned potential took the relaxation's first steps, and DFT finished it.", "The formation energy is relative to hcp Zn, α-Ga, fcc Al and O₂ molecules."], "on_the_method": {"known_error": "In our tests on crystals other than halides to which it gave 4 to 6 eV, HSE06 missed 14 measured band gaps by 0.4 eV on average, nearly always too narrow, and 28 edges of absorption by as much, either way."}}, "run_times": {"this_property": ["r²SCAN single point, 6 runs (14 atoms): from 4 s (4×4×4 k-mesh, spin-polarised) to 17 s (4×4×4 k-mesh) on 4 vCPUs, summing to 50 s.", "r²SCAN relaxation, 2 runs (14 atoms, 4×4×4 k-mesh): 7 s (4 steps) and 11 s (5 steps) on 4 vCPUs.", "r²SCAN relaxation (112 atoms, 2×2×2 k-mesh, 4 steps): 48 s on 16 vCPUs (AMD EPYC).", "r²SCAN single point with band energies, 6 runs (14 atoms): from 4 s (4×4×4 k-mesh, bands at 32 k-points) to 10 s (4×4×4 k-mesh, bands at 2 k-points) on 4 vCPUs, summing to 37 s.", "r²SCAN single point with band energies (112 atoms, 1 k-point, bands at 13 k-points): 68 s on 16 vCPUs (AMD EPYC).", "The learned potential PET-MAD, first guess at the structure, which DFT may not use (14 atoms): 24 s on 4 vCPUs (AMD EPYC).", "The learned potential PET-MAD, relaxations of the shaken end members, with the choice of their supercell (112 atoms): 85 s on 4 vCPUs (AMD EPYC).", "HSE06 single point with band energies, 4 runs (14 atoms, bands at 2 k-points): from 12 s (4×4×4 k-mesh) to 21 s (2×2×2 k-mesh) on 16 vCPUs (AMD EPYC), summing to 68 s.", "icet and the learned potential PET-MAD, search for a special quasirandom structure, and its relaxation to start DFT from (112 atoms): 72 s on 4 vCPUs (AMD EPYC).", "r²SCAN+SOC single point with band energies, 2 runs (14 atoms, 2×2×2 k-mesh, bands at 2 k-points): 10 to 27 s each on 4 vCPUs (AMD EPYC).", "HSE06 single point with unfolded bands (112 atoms, 1 k-point, bands at 2 k-points): 15 min on 16 vCPUs (AMD EPYC).", "Together these used 5.1 vCPU-hours.", "Its runs, timed or not, include those on its pure end members."]}}